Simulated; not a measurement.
{"formula": "CuSCN", "space_group": "P6_3mc", "property": "point defect", "of": {"defect": "Cl on S's site"}, "method": {"name": "r²SCAN supercell at one k-point, searched from several starting structures in PBEsol, corrected for its size, and set against HSE06's band edges", "program": "VASP 6.6.1, with our DFT code for the band edges and the permittivity, and pydefect 0.10.1 for the correction", "known_error": "Twenty donors' levels were 0.15 eV from measured ones on average, but the seven deeper than 0.1 eV were 0.4 off and the worst 1.4; formation energies were 0.5 eV off for Schottky and Frenkel pairs, nearly all in halides, and a like calculation of neutral oxygen vacancies was 0.8 eV off."}, "notes": ["Charges from +1 to −1 were calculated, in a supercell of 56 atoms whose images lie 10.0 Å apart. There, at one mean-value k-point, away from Γ, VASP relaxed eleven defect structures with PBEsol, and then, with r²SCAN, the best at each charge that the defect held. A relaxation stops, often at its first step in the second functional, once it is predicted to gain under 4 meV more in the first or 8 meV in the second, and that gain is counted. One that runs out of steps may have up to 50 meV left. The size correction (after Kumagai and Oba) uses a static permittivity of 4.8 to 6.4 by axis.", "The remaining notes are on the crystal's structure and ground state.", "r²SCAN puts Cu's and Ag's filled d levels too high, so such a compound's gap is typically 0.6 to 1.1 eV too narrow, and can close."], "caution": "Some of these results are doubtful; see the notes after them.", "values": {"host_band_gap_eV": 3.2, "stable_charges": [0, -1], "transition_levels": [{"charges": "0/-1", "above_valence_band_eV": 1.05, "below_conduction_band_eV": 2.15}], "formation_energy_with_fermi_level_at_valence_band_top_eV": {"+1": 1.96, "0": 1.09, "-1": 2.15}, "formation_energy_with_fermi_level_in_mid_gap_eV": 0.55, "growth_for_these_energies": {"chemical_potentials_from_elements_at_0_K_eV": {"Cl": -1.2, "S": -0.42}, "in_equilibrium_with": ["the phases into which the crystal would decompose, in its place", "Cl₂ gas at 1000 K and 1 bar", "solid CuS from our own calculations", "solid Cu₃S₂ (structure by analogy)"]}, "unpaired_electrons": {"0": 1, "-1": 0}}, "structure": {"cell": {"a": 3.789, "c": 10.915}, "sites": [["Cu", "2b", "1/3", "2/3", 0], ["C", "2b", "1/3", "2/3", 0.2793], ["N", "2b", "1/3", "2/3", 0.1726], ["S", "2b", "1/3", "2/3", 0.4315]], "relaxed_in": "r²SCAN", "starting_structure": "a calculated one from the Materials Project"}, "ground_state": {"method": "r²SCAN", "program": "our DFT code", "energy_above_hull_meV_per_atom": 286, "magnetic_order": "none"}, "notes_on_the_results": {"notes": ["Aligned by the mean electrostatic potential, HSE06's valence-band top lies 0.64 eV below r²SCAN's, and its conduction-band bottom 0.36 eV above r²SCAN's, whose gap is 2.20 eV with the supercell's settings. Unless it is said below, a deep level stays put while those edges move, so its depth changes by that edge's shift.", "At a charge of 0, with one unpaired electron and 41% of the atoms' spin on one Cu, it has 3 Cu at 2.34 Å, where S had 1 C at 1.66 Å and 3 Cu at 2.31 Å (of which 1 C is now 2.89 Å away), and lies 0.9 Å off the site, and one C atom has moved 1.1 Å off its site. At a charge of −1, it has 3 Cu at 2.31 to 2.63 Å, where S had 1 C at 1.66 Å and 3 Cu at 2.31 Å (of which 1 C is now 3.06 Å away), and lies 1.1 Å off the site, and one C atom has moved 1.0 Å off its site.", "By these energies the crystal can't form from N₂ at 1000 K and 1 bar (−1.03 eV for N), so, of the growths that its competing phases allow, the one that needs the least of that gas is taken, whether or not it is the best. These energies put the crystal 282 meV per atom above its competing phases of other formulas, so it is taken as level with them, which narrows the chemical potentials' range or fixes them.", "The following capture's numbers are only for information, and aren't settled, since its level may in truth be shallow. At a charge of 0 the defect can capture an electron from the conduction-band bottom, which frees 2.15 eV. The atoms then move, by 2.1 amu^½ Å in mass-weighted distance, and give 0.20 eV to phonons, so the emission peaks at 1.95 eV. Of that relaxation, 0.06 eV is the correction for the cell's size, mostly for the ions' polarisation beyond it. The motion and its forces are only those within the cell. By the forces that set off that motion, the phonons' mean energy is 43 meV, and so the Huang–Rhys factor is 4.5. That makes the band 0.22 eV wide at half its height in the cold, and 0.26 eV at 300 K. The two states' parabolas cross 4.8 eV up, which is the classical barrier to capture without light. Any error in HSE06's gap passes into these energies.", "With the Fermi level less than 1.05 eV below the conduction-band bottom its energy is below zero, so it would form until it had pushed the Fermi level back. No growth is in equilibrium with so unstable a crystal. Its own atoms' chemical potentials are on average 0.28 eV higher than those that are used, and one element's may be many times that, which would shift the formation energies, but not the levels.", "The depth of the level (0/−1) is nearly all the valence-band top's move to HSE06's and the size correction, so it may in truth be shallow. Only the nearest neighbours are listed, so longer bonds may be left out. HSE06 often makes so wide a gap too narrow, by a few tenths of an eV or, in the widest, by over 2 eV, so levels may lie further from one edge or both than is given, and one just inside the true gap may be missed. The edges' error also passes into the formation energies of charged states, and of those with a shallow or localised carrier."]}, "run_times": {"this_property": ["Our DFT code, r²SCAN single point (8 atoms, 108 k-points): 6 s on 4 vCPUs (Intel Xeon 6975P-C).", "Our DFT code, HSE06 single point with band energies (8 atoms, 108 k-points, bands at 2 k-points): 28 s on 16 vCPUs (AMD EPYC).", "Our DFT code, r²SCAN single point with band energies (8 atoms, 192 k-points, bands at 4 k-points): 6 s on 4 vCPUs (Intel Xeon 6975P-C).", "Our DFT code, r²SCAN DFPT Γ-point phonons, permittivity and Born charges with their ground state (8 atoms, 147 k-points, further k-points of its own for the field's response): 1.9 min on 4 vCPUs (Intel Xeon Platinum 8259CL).", "pydefect, finite-size charge corrections, 12 runs: 2 to 3 s each on 4 vCPUs, summing to 25 s.", "Its runs, timed or not, include those on the perfect crystal, and any on an element, but not those behind its hull of competing phases."]}}